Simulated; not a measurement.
{"formula": "Sr2RhIrO8", "space_group": "P-1", "property": "phonon spectrum", "method": {"name": "harmonic phonons by finite displacements in r²SCAN", "program": "The DFT code for the forces and phonopy 4.13 for the interpolation, with our own scripts for the force constants and sums", "known_error": "In our tests of r²SCAN on magnetic insulators, mostly with a U, the highest optical frequency at Γ, without any longitudinal shift, was typically 1% from the measured one and at worst 35% (17 crystals), and the entropy, which lacks the spins' part, up to 22% too low (4)."}, "notes": ["The force constants are from frozen waves at 8 distinct wavevectors, on a superlattice that is at least 10 Å across. The softest waves were calculated again with more k-points.", "The sums over the modes are given whether or not the crystal survives to each temperature, and leave out anharmonicity, thermal expansion and the spins' part.", "An instability between the calculated wavevectors could be missed, as could a weak one to a uniform strain.", "The Debye temperature is that of a Debye spectrum with the same mean frequency, and can lie far from the usual one, which rests on the sound waves.", "The dispersion's lines are in the reciprocal axes of the conventional cell, and run from Γ up to the wave that doubles the primitive cell. A point with * is interpolated, which is least sure for the lowest branches, and can make a real mode imaginary. Without the LO–TO splitting, its longitudinal modes may be too low at ζ = 0, and any interpolated point is less sure.", "Wavevectors q are in the reciprocal axes of the conventional cell.", "The values leave out spin–orbit coupling.", "The remaining notes are on the crystal's structure and ground state.", "The ground state's two gaps alone don't show whether spin–orbit coupling has inverted the bands.", "The magnetic orders were compared without spin–orbit coupling, which is strong on Rh, and can change which is lowest.", "r²SCAN can choose the wrong magnetic order, or give one to a crystal that really has none."], "caution": "Some of these results are doubtful; see the notes after them.", "structure": {"cell": {"a": 5.22, "b": 6.097, "c": 6.138, "alpha": 76.14, "beta": 69.93, "gamma": 74.52}, "sites": [["Sr", "2i", 0.3813, 0.8225, 0.3391], ["Rh", "1a", 0, 0, 0], ["Ir", "1c", 0, 0.5, 0], ["O", "2i", 0.1938, 0.0307, 0.6788], ["O", "2i", 0.2121, 0.6789, 0.0684], ["O", "2i", 0.2127, 0.5301, 0.6992], ["O", "2i", 0.2273, 0.1881, 0.0557]], "relaxed_in": "r²SCAN", "starting_structure": "a calculated one from the Alexandria database"}, "values": {"has_imaginary_modes": false, "highest_frequency_cm-1": 802, "optical_frequencies_at_gamma_cm-1": [98, 121, 136, 139, 139, 140, 156, 158, 178, 207, 223, 243, 248, 261, 290, 317, 335, 373, 394, 413, 442, 461, 505, 509, 516, 555, 577, 597, 606, 617, 674, 741, 780], "frequencies_at_zone_boundary_cm-1": {"q = (1/2, 0, 1/2)": [34, 61, 79, 88, 103, 121, 124, 133, 134, 164, 171, 179, 212, 222, 248, 254, 268, 311, 315, 337, 377, 399, 410, 442, 462, 504, 516, 519, 544, 588, 589, 610, 645, 677, 749, 760], "q = (0, 0, 1/2)": [48, 56, 101, 104, 113, 113, 129, 133, 143, 149, 150, 191, 208, 224, 240, 242, 270, 291, 320, 337, 365, 400, 410, 446, 461, 506, 509, 516, 552, 576, 597, 614, 658, 665, 734, 802], "q = (1/2, 0, 0)": [53, 60, 79, 90, 102, 112, 124, 137, 138, 157, 168, 190, 209, 230, 243, 246, 268, 292, 322, 334, 365, 399, 414, 449, 462, 504, 514, 514, 545, 578, 591, 628, 649, 664, 737, 790], "q = (0, 1/2, 1/2)": [64, 73, 94, 103, 121, 135, 137, 140, 145, 155, 178, 191, 193, 220, 252, 260, 265, 284, 321, 328, 348, 406, 408, 446, 487, 522, 527, 545, 551, 564, 610, 614, 669, 674, 740, 794], "q = (0, 1/2, 0)": [69, 86, 89, 92, 107, 118, 137, 142, 153, 159, 190, 192, 197, 223, 242, 243, 270, 281, 341, 344, 360, 396, 409, 441, 487, 523, 529, 543, 556, 568, 608, 620, 636, 676, 742, 773], "q = (1/2, 1/2, 1/2)": [71, 78, 78, 112, 120, 120, 134, 140, 143, 154, 186, 190, 192, 222, 258, 262, 268, 291, 320, 336, 355, 398, 405, 440, 489, 506, 529, 534, 552, 579, 602, 618, 632, 679, 747, 767], "q = (1/2, 1/2, 0)": [80, 85, 96, 101, 104, 113, 134, 149, 154, 154, 182, 183, 198, 221, 247, 255, 270, 292, 315, 326, 351, 408, 411, 442, 491, 507, 529, 535, 548, 582, 607, 607, 657, 666, 741, 785]}, "dispersion_cm-1": {"(ζ, 0, 0)": {"ζ = 0": [0, 0, 0, 98, 121, 136, 139, 139, 140, 156, 158, 178, 207, 223, 243, 248, 261, 290, 317, 335, 373, 394, 413, 442, 461, 505, 509, 516, 555, 577, 597, 606, 617, 674, 741, 780], "ζ = 1/4*": [37, 42, 62, 99, 110, 117, 125, 136, 147, 160, 163, 183, 207, 227, 243, 247, 266, 290, 320, 334, 369, 396, 413, 445, 462, 506, 509, 517, 550, 573, 599, 620, 626, 671, 740, 785], "ζ = 1/2": [53, 60, 79, 90, 102, 112, 124, 137, 138, 157, 168, 190, 209, 230, 243, 246, 268, 292, 322, 334, 365, 399, 414, 449, 462, 504, 514, 514, 545, 578, 591, 628, 649, 664, 737, 790]}, "(0, ζ, 0)": {"ζ = 0": [0, 0, 0, 98, 121, 136, 139, 139, 140, 156, 158, 178, 207, 223, 243, 248, 261, 290, 317, 335, 373, 394, 413, 442, 461, 505, 509, 516, 555, 577, 597, 606, 617, 674, 741, 780], "ζ = 1/4*": [32, 43, 78, 109, 119, 129, 135, 142, 150, 155, 165, 174, 211, 227, 239, 255, 272, 295, 306, 342, 362, 396, 412, 441, 471, 515, 521, 532, 556, 572, 606, 611, 623, 676, 741, 777], "ζ = 1/2": [69, 86, 89, 92, 107, 118, 137, 142, 153, 159, 190, 192, 197, 223, 242, 243, 270, 281, 341, 344, 360, 396, 409, 441, 487, 523, 529, 543, 556, 568, 608, 620, 636, 676, 742, 773]}, "(0, 0, ζ)": {"ζ = 0": [0, 0, 0, 98, 121, 136, 139, 139, 140, 156, 158, 178, 207, 223, 243, 248, 261, 290, 317, 335, 373, 394, 413, 442, 461, 505, 509, 516, 555, 577, 597, 606, 617, 674, 741, 780], "ζ = 1/4*": [30, 40, 67, 101, 117, 124, 131, 134, 146, 150, 161, 184, 206, 224, 242, 245, 268, 290, 318, 336, 369, 396, 412, 444, 461, 505, 509, 516, 553, 576, 595, 616, 629, 675, 737, 791], "ζ = 1/2": [48, 56, 101, 104, 113, 113, 129, 133, 143, 149, 150, 191, 208, 224, 240, 242, 270, 291, 320, 337, 365, 400, 410, 446, 461, 506, 509, 516, 552, 576, 597, 614, 658, 665, 734, 802]}}, "density_of_states": {"bin_width_cm-1": 50, "percent_of_modes": [1, 8, 15, 9, 8, 8, 6, 4, 7, 3, 10, 5, 7, 3, 3, 3, 0]}, "mean_frequency_cm-1": 345, "mean_frequency_by_element_cm-1": {"Sr": 132, "Rh": 254, "Ir": 199, "O": 429}, "debye_temperature_of_the_mean_frequency_K": 663, "widest_gap_cm-1": 51, "branch_groups": [{"branches": 21, "range_cm-1": [0, 377], "kinetic_energy_percent": {"O": 47, "Sr": 28, "Ir": 13, "Rh": 12}}, {"branches": 2, "range_cm-1": [394, 415], "kinetic_energy_percent": {"O": 96}}, {"branches": 1, "range_cm-1": [440, 449], "kinetic_energy_percent": {"O": 99}}, {"branches": 1, "range_cm-1": [461, 491], "kinetic_energy_percent": {"O": 91}}, {"branches": 4, "range_cm-1": [504, 556], "kinetic_energy_percent": {"O": 95}}, {"branches": 5, "range_cm-1": [564, 682], "kinetic_energy_percent": {"O": 93}}, {"branches": 1, "range_cm-1": [733, 749], "kinetic_energy_percent": {"O": 95}}, {"branches": 1, "range_cm-1": [760, 802], "kinetic_energy_percent": {"O": 93}}], "zero_point_energy_meV_per_atom": 64.2, "vibrational_free_energy_meV_per_atom": {"50 K": 64, "100 K": 62, "200 K": 51, "298 K": 33, "600 K": -59, "1000 K": -237}, "vibrational_entropy_J_per_K_mol_atoms": {"50 K": 1.8, "100 K": 6.0, "200 K": 14.3, "298 K": 21.3, "600 K": 36.3, "1000 K": 48.5}, "isochoric_heat_capacity_J_per_K_mol_atoms": {"50 K": 3.7, "100 K": 8.7, "200 K": 15.5, "298 K": 19.3, "600 K": 23.2, "1000 K": 24.3}, "isochoric_specific_heat_at_298_K_J_per_g_K": 0.386, "mean_on_site_force_constant_N_per_m": {"Sr": 102, "Rh": 553, "Ir": 773, "O": 207}, "rms_displacement_along_one_axis_at_298_K_Å": {"Sr": 0.091, "Rh": 0.073, "Ir": 0.071, "O": 0.1}, "rms_displacement_along_one_axis_at_0_K_Å": {"Sr": 0.041, "Rh": 0.032, "Ir": 0.028, "O": 0.059}, "rms_displacement_by_axis_at_298_K_Å": {"Sr": {"a": 0.101, "b": 0.089, "c": 0.084}, "Rh": {"a": 0.082, "b": 0.059, "c": 0.076}, "Ir": {"a": 0.081, "b": 0.056, "c": 0.074}, "O": {"a": 0.113, "b": 0.089, "c": 0.099}}}, "ground_state": {"method": "r²SCAN", "program": "dft", "energy_above_hull_meV_per_atom": 93, "magnetic_order": "antiferromagnetic"}, "notes_on_the_results": {"notes": ["With so small a gap the electrons are smeared by 0.15 eV, as a metal's are, which can put some of them across it.", "The band gap in r²SCAN is too small for Born charges, so the LO–TO splitting is left out near Γ, and the top of each band of modes may be too low. So may the highest frequency, and any gap between the bands may be too wide or not be real.", "The zone's boundary is listed only where a wave doubles the cell. The softest mode there has 32% of its kinetic energy on Sr, 29% on Ir, 21% on O and 18% on Rh. O moves furthest.", "The forces are those of its calculated antiferromagnetic order at 0 K.", "The remaining notes are on the crystal's structure and ground state.", "Without a U, the gap in r²SCAN of a compound with moments on an open d shell can be several times too narrow."]}, "run_times": {"this_property": ["r²SCAN single point, 181 runs (spin-polarised): from 83 s (24 atoms, 240 k-points) to 17 min (48 atoms, 120 k-points) on 16 vCPUs, summing to 23 h.", "r²SCAN single point, 21 runs (48 atoms, 288 k-points, spin-polarised): 5.6 to 20 min each on 32 vCPUs, summing to 4.3 h.", "phonopy, phonon spectrum and thermal properties from given force constants (12 atoms): 1 s on 4 vCPUs (AMD EPYC).", "phonopy, phonon density of states from given force constants (12 atoms): 1 s on 4 vCPUs (AMD EPYC).", "phonopy, phonon dispersion from given force constants (12 atoms): 1 s on 4 vCPUs (AMD EPYC).", "Together these used 511 vCPU-hours."]}}